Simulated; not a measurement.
{"formula": "Al2O3", "crystal": "Al2O3", "space_group": "R-3c", "property": "how much a point defect lowers the lattice thermal conductivity", "of": {"defect": "In on Al's site", "site": "12c (0, 0, 0.1482)", "charge": -2, "unpaired_electrons": 0, "guest's_distance_from_that_site_in_r²SCAN_Å": 0.55, "masses_amu": {"In": 114.8, "Al": 27.0}, "1e20_per_cm3_as_percent_of_the_atoms": 0.085}, "series": ["Defects on Al's site in Al2O3, at a charge of −2, as scatterers of heat", "In on Al's site in Al2O3, at each charge, as a scatterer of heat", "In on Al's site in different crystals, at a charge of −2, as a scatterer of heat"], "method": {"programs": "VASP 6.6.1 for the forces, phono3py 4.13 for three-phonon scattering and the Boltzmann equation, FourPhonon 1.3 for four-phonon scattering, and our own scripts for the sum over the three lowest branches, isotope scattering (by Tamura's formula), relaxations, force constants and T-matrix", "steps": ["The defect's spin and starting structure were taken from a separate search of ours in VASP, among several structures. By that search's energies in r²SCAN, set against HSE06's band edges, this is its stable charge for Fermi levels from 7.52 to 8.11 eV above the valence-band top, in a gap of 8.11 eV.", "It was relaxed in r²SCAN in supercells of 80 and 160 sites, and from r²SCAN's structure in HSE06 and in PBEsol in 80, each at that method's own lattice constants, in a uniform background charge. Its distances and stretching constants are given for the large supercell in r²SCAN, and for the small one in the other two.", "In each of those, force constants were calculated for the guest and its first neighbours, and for any far-moved or spin-bearing atoms and their neighbours, by moves of ±0.02 Å, with symmetry used for equivalent atoms. In r²SCAN's small supercell that was done for the nearest 17 atoms, out to about the second neighbours, and every method takes the outer ones' part from there. HSE06 and PBEsol take the change from the small supercell to the large one from r²SCAN. Further out, to about 8 Å, the change in the force constants comes from the defect's strain and the pure crystal's third-order constants.", "Each phonon's rate of scattering is the T-matrix's, which holds to all orders for one defect in an endless crystal (after Mingo and others, 2010). It's averaged over the defect's orientations, multiplied by the concentration, and added to the phonon's other rates. A rate that is given for a frequency is a weighted mean over the phonons within about 12% of it, each scaled to it as the fourth power (or within about 20% and as the square, for the pure crystal's). So near a sharp resonance it can be far from the rate at that very frequency. Mass and bonds interfere, so their separate parts don't add up to the whole. A resonance here is a frequency at which one scattering channel's phase shift rises through an odd multiple of π/2, where that channel scatters as strongly as it can. It may be sharp or very broad, and is counted only if the shift goes on by at least 0.1π before it falls back. The shifts are found with the crystal's spectrum smoothed over about 0.2% of its highest frequency, so a resonance that needs a sharper feature of that spectrum, such as a flat band's edge, isn't counted. In 200 tests on coarser grids of frequencies and wavevectors, 96% gave the same result within 3%. In the others the lowest resonance moved by up to 60%, or was found on only one grid.", "The pure crystal was relaxed in each method, at 0 K and with no thermal expansion. HSE06's was relaxed in r²SCAN with the hybrid's change in the forces and stress added, as found in a supercell of 80 atoms.", "Its harmonic force constants come from moving each atom by ±0.02 Å, in r²SCAN in a supercell of 160 atoms. HSE06's and PBEsol's are those, plus the method's own difference from r²SCAN in 80 atoms. Each supercell has one k-point, away from Γ, and a cutoff of 420 eV. The dipoles' long-range part has VASP's Born charges in PBEsol, and the electronic permittivity in r²SCAN from our DFT code. It's multiplied by 1.01 in HSE06 and 0.92 in PBEsol, as fitted to their distant force constants.", "Its third- and fourth-order constants were fitted to the forces in small, randomly shaken supercells, in r²SCAN and in PBEsol. HSE06 has no fit of its own. It takes r²SCAN's, with the third order multiplied by 0.99, the ratio of the two methods' cubic forces in one shaken supercell.", "The conductivity is the lattice's alone, with three-phonon, four-phonon and natural isotope scattering, and is a mean over directions unless one is named. Relaxation times were summed over a mesh of 2,535 wavevectors, except in the three lowest branches, which our own script summed over 6,000 distinct ones that crowd towards Γ. There the three- and four-phonon rates are interpolated, with the three-phonon ones near Γ calculated on meshes two and four times as fine. For longer waves than were calculated, both are taken to fall as the square of the frequency. What the full solution of the Boltzmann equation adds to the relaxation times' result was taken from a mesh of 441 wavevectors, and the tunnelling between branches was added."], "known_error": "This method missed our pass mark against measurements at 300 K. For 11 impurities that give few free carriers, r²SCAN's added thermal resistivity is typically off by a factor of 1.6, either way, where the mark was 1.5. The worst three are off by 2.5 to 3, and the conductivity itself typically by 22%. Of 21 pairs of their samples that differ clearly, 15 are in the right order. A twelfth impurity gave no result. No oxide is in that check. It's much worse for dopants that give free carriers. For five in Si, 3C-SiC and GaN, the measured added resistivity is typically four times r²SCAN's, and can be far more, probably because the carriers' own scattering is left out. So these values aren't those of a crystal with that many free carriers. The change in the force constants is cut off beyond the nearest atoms, in every method alike. Against r²SCAN's own forces for a frozen sound wave, on ten dopants, that put the bonds' part of the scattering off by about 10% in the middle of the acoustic band, and by a typical factor of 1.5 (2.7 at worst) at the lowest frequencies tested, either way. Against published calculations of 12 defects, r²SCAN's added resistivity is within 40% for nine. For three shallow dopants it's about two to four times smaller than theirs, which we haven't explained."}, "results": {"r²SCAN": {"mean_conductivity_at_300_K_without_free_carriers_W_per_m_K": {"pure": 38.8, "1e17 per cm³": 38.8, "1e18 per cm³": 38.5, "1e19 per cm³": 35.9, "1e20 per cm³": 24.9, "1e21 per cm³": 11.1}, "defects_per_cm3_that_lower_it_by": {"a tenth": 1.4e+19, "half": 2.2e+20}, "with_1e20_defects_per_cm3": {"fall_at_300_K_percent": 36, "added_thermal_resistivity_at_300_K_m_K_per_kW": 14, "conductivity_at_300_K_with_part_of_the_scattering_W_per_m_K": {"the change of mass alone": 30.0, "the change of the bonds alone": 29.6}, "other_conductivities_W_per_m_K": {"across c, at 300 K": {"pure": 38.9, "with_defects": 25.2}, "along c, at 300 K": {"pure": 38.7, "with_defects": 24.4}, "at 200 K": {"pure": 76.0, "with_defects": 38.4}, "at 400 K": {"pure": 26.5, "with_defects": 19.2}, "at 600 K": {"pure": 16.7, "with_defects": 13.6}, "with boundaries that limit free paths to 20 nm, at 300 K": {"pure": 13.3, "with_defects": 9.85}, "with boundaries that limit free paths to 100 nm, at 300 K": {"pure": 22.5, "with_defects": 14.5}, "with boundaries that limit free paths to 1000 nm, at 300 K": {"pure": 32.2, "with_defects": 19.6}}, "below_which_half_of_the_heat_is_carried_by_relaxation_times_at_300_K": {"frequency_THz": {"pure": 5.1}, "free_path_nm": {"pure": 53}}, "mean_scattering_rates_of_phonons_at_300_K_per_ns": {"2 THz": {"by_the_defects": 3.5, "by_their_mass_alone": 1.0, "by_their_bonds_alone": 1.6, "in_the_pure_crystal": 33}, "3 THz": {"by_the_defects": 120, "by_their_mass_alone": 8.7, "by_their_bonds_alone": 7.7, "in_the_pure_crystal": 75}, "4 THz": {"by_the_defects": 380, "by_their_mass_alone": 75, "by_their_bonds_alone": 24, "in_the_pure_crystal": 130}, "6 THz": {"by_the_defects": 180, "by_their_mass_alone": 160, "by_their_bonds_alone": 250, "in_the_pure_crystal": 260}, "8 THz": {"by_the_defects": 220, "by_their_mass_alone": 79, "by_their_bonds_alone": 220, "in_the_pure_crystal": 360}, "12 THz": {"by_the_defects": 270, "by_their_mass_alone": 42, "by_their_bonds_alone": 270, "in_the_pure_crystal": 350}}}, "lowest_resonance": {"frequency_THz": 3.3}, "the_guest's_neighbours": [{"to": "3 O", "distance_Å": 2.19, "stretching_constant_eV_per_Å2": 7.2}, {"to": "3 O", "distance_Å": 2.52, "stretching_constant_eV_per_Å2": 0.9}], "Al's_neighbours_in_the_pure_crystal": [{"to": "3 O", "distance_Å": 1.85, "stretching_constant_eV_per_Å2": 6.7}, {"to": "3 O", "distance_Å": 1.97, "stretching_constant_eV_per_Å2": 1.5}], "principal_stiffnesses_against_moving_that_atom_alone_eV_per_Å2": {"In": [8.2, 18.9, 18.9], "Al in the pure crystal": [20.3, 23.0, 23.0]}}, "HSE06": {"mean_conductivity_at_300_K_without_free_carriers_W_per_m_K": {"pure": 36.7, "1e17 per cm³": 36.6, "1e18 per cm³": 36.3, "1e19 per cm³": 34.0, "1e20 per cm³": 23.9, "1e21 per cm³": 10.7}, "defects_per_cm3_that_lower_it_by": {"a tenth": 1.5e+19, "half": 2.4e+20}, "with_1e20_defects_per_cm3": {"fall_at_300_K_percent": 35, "added_thermal_resistivity_at_300_K_m_K_per_kW": 15, "conductivity_at_300_K_with_part_of_the_scattering_W_per_m_K": {"the change of mass alone": 28.6, "the change of the bonds alone": 28.3}, "other_conductivities_W_per_m_K": {"across c, at 300 K": {"pure": 36.7, "with_defects": 24.1}, "along c, at 300 K": {"pure": 36.6, "with_defects": 23.4}, "at 200 K": {"pure": 71.3, "with_defects": 36.7}, "at 400 K": {"pure": 25.2, "with_defects": 18.4}, "at 600 K": {"pure": 15.9, "with_defects": 13.0}, "with boundaries that limit free paths to 20 nm, at 300 K": {"pure": 12.9, "with_defects": 9.61}, "with boundaries that limit free paths to 100 nm, at 300 K": {"pure": 21.5, "with_defects": 14.1}, "with boundaries that limit free paths to 1000 nm, at 300 K": {"pure": 30.5, "with_defects": 18.9}}, "below_which_half_of_the_heat_is_carried_by_relaxation_times_at_300_K": {"frequency_THz": {"pure": 5.1}, "free_path_nm": {"pure": 51}}, "mean_scattering_rates_of_phonons_at_300_K_per_ns": {"2 THz": {"by_the_defects": 3.8, "by_their_mass_alone": 1.1, "by_their_bonds_alone": 1.8, "in_the_pure_crystal": 35}, "3 THz": {"by_the_defects": 130, "by_their_mass_alone": 9.2, "by_their_bonds_alone": 8.3, "in_the_pure_crystal": 80}, "4 THz": {"by_the_defects": 380, "by_their_mass_alone": 82, "by_their_bonds_alone": 26, "in_the_pure_crystal": 140}, "6 THz": {"by_the_defects": 200, "by_their_mass_alone": 150, "by_their_bonds_alone": 270, "in_the_pure_crystal": 280}, "8 THz": {"by_the_defects": 220, "by_their_mass_alone": 76, "by_their_bonds_alone": 220, "in_the_pure_crystal": 380}, "12 THz": {"by_the_defects": 280, "by_their_mass_alone": 41, "by_their_bonds_alone": 270, "in_the_pure_crystal": 380}}}, "lowest_resonance": {"frequency_THz": 3.2}, "the_guest's_neighbours": [{"to": "3 O", "distance_Å": 2.16, "stretching_constant_eV_per_Å2": 7.7}, {"to": "3 O", "distance_Å": 2.52, "stretching_constant_eV_per_Å2": 0.8}], "Al's_neighbours_in_the_pure_crystal": [{"to": "3 O", "distance_Å": 1.85, "stretching_constant_eV_per_Å2": 6.4}, {"to": "3 O", "distance_Å": 1.97, "stretching_constant_eV_per_Å2": 1.4}], "principal_stiffnesses_against_moving_that_atom_alone_eV_per_Å2": {"In": [8.0, 18.6, 18.6], "Al in the pure crystal": [19.9, 22.7, 22.7]}}, "PBEsol": {"mean_conductivity_at_300_K_without_free_carriers_W_per_m_K": {"pure": 35.9, "1e17 per cm³": 35.9, "1e18 per cm³": 35.6, "1e19 per cm³": 33.3, "1e20 per cm³": 23.4, "1e21 per cm³": 10.5}, "defects_per_cm3_that_lower_it_by": {"a tenth": 1.5e+19, "half": 2.4e+20}, "with_1e20_defects_per_cm3": {"fall_at_300_K_percent": 35, "added_thermal_resistivity_at_300_K_m_K_per_kW": 15, "conductivity_at_300_K_with_part_of_the_scattering_W_per_m_K": {"the change of mass alone": 28.0, "the change of the bonds alone": 27.7}, "other_conductivities_W_per_m_K": {"across c, at 300 K": {"pure": 36.1, "with_defects": 23.8}, "along c, at 300 K": {"pure": 35.5, "with_defects": 22.8}, "at 200 K": {"pure": 69.5, "with_defects": 36.0}, "at 400 K": {"pure": 24.7, "with_defects": 18.1}, "at 600 K": {"pure": 15.6, "with_defects": 12.7}, "with boundaries that limit free paths to 20 nm, at 300 K": {"pure": 12.7, "with_defects": 9.54}, "with boundaries that limit free paths to 100 nm, at 300 K": {"pure": 21.2, "with_defects": 14.0}, "with boundaries that limit free paths to 1000 nm, at 300 K": {"pure": 29.9, "with_defects": 18.6}}, "below_which_half_of_the_heat_is_carried_by_relaxation_times_at_300_K": {"frequency_THz": {"pure": 5.0}, "free_path_nm": {"pure": 49}}, "mean_scattering_rates_of_phonons_at_300_K_per_ns": {"2 THz": {"by_the_defects": 4.1, "by_their_mass_alone": 1.2, "by_their_bonds_alone": 1.7, "in_the_pure_crystal": 36}, "3 THz": {"by_the_defects": 220, "by_their_mass_alone": 11, "by_their_bonds_alone": 8.1, "in_the_pure_crystal": 81}, "4 THz": {"by_the_defects": 350, "by_their_mass_alone": 100, "by_their_bonds_alone": 26, "in_the_pure_crystal": 140}, "6 THz": {"by_the_defects": 180, "by_their_mass_alone": 130, "by_their_bonds_alone": 260, "in_the_pure_crystal": 280}, "8 THz": {"by_the_defects": 210, "by_their_mass_alone": 72, "by_their_bonds_alone": 200, "in_the_pure_crystal": 360}, "12 THz": {"by_the_defects": 270, "by_their_mass_alone": 38, "by_their_bonds_alone": 260, "in_the_pure_crystal": 380}}}, "lowest_resonance": {"frequency_THz": 3.1}, "the_guest's_neighbours": [{"to": "3 O", "distance_Å": 2.17, "stretching_constant_eV_per_Å2": 7.8}, {"to": "3 O", "distance_Å": 2.53, "stretching_constant_eV_per_Å2": 0.9}], "Al's_neighbours_in_the_pure_crystal": [{"to": "3 O", "distance_Å": 1.86, "stretching_constant_eV_per_Å2": 6.4}, {"to": "3 O", "distance_Å": 1.97, "stretching_constant_eV_per_Å2": 1.6}], "principal_stiffnesses_against_moving_that_atom_alone_eV_per_Å2": {"In": [7.3, 18.0, 18.0], "Al in the pure crystal": [19.0, 21.7, 21.7]}}}, "agreement": "At 300 K, 1e20 of these defects per cm³ lower the mean conductivity by 36% in r²SCAN, 35% in HSE06 and 35% in PBEsol. So the methods agree closely on the added resistivity, whose largest value is 1.03 times the smallest. Beside that of the Al that it replaces, the guest's mean stiffness is 30% lower in r²SCAN, 31% lower in HSE06 and 31% lower in PBEsol. In every method the changes of mass and of the bonds scatter about equally. The lowest resonance is at 3.3 THz in r²SCAN, 3.2 THz in HSE06 and 3.1 THz in PBEsol.", "structure": {"host": {"cell_in_Å": {"r²SCAN": {"a": 4.754, "c": 12.98}, "HSE06": {"a": 4.751, "c": 12.973}, "PBEsol": {"a": 4.773, "c": 13.008}}, "sites_in_r²SCAN": [["Al", "12c", 0.0, 0.0, 0.1482], ["O", "18e", 0.3063, 0.0, 0.25]], "starting_structure": "a measured one from the Crystallography Open Database"}, "the_guest's_place_in_r²SCAN_as_fractions_of_the_cell": [0.0, 0.0, 0.106], "nearby_atoms_in_r²SCAN_in_Å_from_the_guest_with_x_along_a_and_y_in_the_plane_of_a_and_b": [["In", 0.0, 0.0, 0.0], ["O", 1.19, 1.82, -0.29], ["O", -2.17, 0.12, -0.29], ["O", 0.98, -1.94, -0.29], ["O", 1.55, 0.04, 1.99], ["O", -0.81, 1.32, 1.99], ["O", -0.74, -1.37, 1.99], ["Al", -2.38, 1.36, 1.07], ["Al", 0.01, -2.74, 1.07], ["Al", 2.37, 1.38, 1.07], ["O", -0.93, -1.42, -2.46], ["O", -0.76, 1.52, -2.46], ["O", 1.69, -0.1, -2.46], ["Al", -2.43, -1.41, -1.14], ["Al", -0.01, 2.81, -1.14], ["Al", 2.44, -1.4, -1.14], ["Al", 0.0, 0.0, 3.07], ["O", -1.66, 2.64, -0.29], ["O", 3.12, 0.12, -0.29], ["O", -1.46, -2.76, -0.29]]}, "notes": {"on all the methods": ["These values are for this defect alone, spread at random, with no clusters or precipitates. The higher concentrations may be far more than the crystal can dissolve.", "A charged defect comes with free carriers or with other defects that balance its charge, and their own scattering is left out, as is any heat that carriers conduct. For a shallow dopant, the free carriers can scatter more than the dopant does.", "The charge's pull on the ions is included only within the supercell. In 16 tests in r²SCAN, carrying it on to 11 Å by Coulomb's law typically raised the added resistivity by about 10% (from −4 to +21%), so it's probably a little low here, unless other charges screen that pull. The rates at the lowest frequencies typically rose by half, and at most nearly threefold, while some others fell. In 56 more tests it moved the lowest resonance by over 10% in about a tenth, and at most by a factor of two.", "In r²SCAN the guest has moved 0.6 Å off the site of the Al that it replaces, so it isn't a plain substitution.", "Spin–orbit coupling is left out.", "In r²SCAN, the added resistivity at 1e20 per cm³ changes by 0.32% without the finest mesh of wavevectors, by relaxation times, and by 0.11% if the second neighbours' own force constants come from the strain alone.", "One of the pure crystal's shear moduli can be found from its long waves in two ways, which elasticity requires to agree. As speeds of sound, they differ by 7% in r²SCAN, probably from errors in the supercell's most distant force constants. ", "The pure crystal's own force constants and scattering rates were calculated once beforehand, in 304 core-hours, which the runs below leave out.", "VASP prints its BRMIX warning once in a charged cell's first, rough run, since that starts from neutral atoms' density. That one is harmless."]}, "run_times": ["r²SCAN relaxation in VASP, 2 runs (80 to 160 atoms): 364 to 675 s each on 16 vCPUs (AMD EPYC, Intel Xeon).", "r²SCAN force constants in VASP, 4 runs (80 to 160 atoms): 1,800 to 3,951 s each on 16 vCPUs (AMD EPYC).", "the change in the force constants, and the supercell's stability, 4 runs: 2 s each on 4 vCPUs (AMD EPYC).", "the T-matrix, and the Boltzmann equation in phono3py, 3 runs: 172 to 240 s each on 16 vCPUs (AMD EPYC, Intel Xeon).", "the scattering's phase shifts, for any resonances, 3 runs: 62 to 97 s each on 16 vCPUs (AMD EPYC).", "HSE06 relaxation in VASP (80 atoms): 375 s on 16 vCPUs (Intel Xeon).", "HSE06 force constants in VASP, 2 runs (80 atoms): 3,048 to 4,206 s each on 16 vCPUs (AMD EPYC).", "PBEsol relaxation in VASP (80 atoms): 106 s on 16 vCPUs (Intel Xeon).", "PBEsol force constants in VASP (80 atoms): 998 s on 16 vCPUs (Intel Xeon)."]}